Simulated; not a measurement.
{"formula": "CuScSe2", "space_group": "C2/m", "property": "lattice thermal conductivity", "of": {"temperature_K": 300}, "method": {"name": "the phonons' Boltzmann equation with three-phonon, four-phonon and isotope scattering, and wave-like tunnelling between branches, on forces from r²SCAN", "program": "The DFT code, phono3py 4.13 and FourPhonon 1.3, with our own scripts for the force constants", "known_error": "In our test of r²SCAN near 300 K on 44 crystals that are bonded in three dimensions, it lay typically 13% above single crystals' measured values and 50% above polycrystals', and one in ten was off by a factor of 2."}, "notes": ["The crystal is taken as perfectly ordered, and any mixing of its elements on one kind of site, as in a solid solution, would usually lower the conductivity, and greatly if their masses differ widely.", "The conductivity is a mean over directions, for the perfect lattice as it is at 0 K, whether or not that survives to this temperature.", "The force constants were fitted to the forces in 178 randomly displaced supercells, with Born charges found by perturbation theory with r²SCAN.", "The strongest bonds set the cubic forces' share, which says little of a loosely held atom.", "The carriers' medians are weighted by the heat that each mode carries, and that of the free path needn't be the product of the other two. These medians follow whichever modes still carry the heat, so more scattering can raise them.", "Branches are counted from the lowest at each wavevector.", "The phonons' mesh has 1,350 wavevectors, and a listed mode's share of the heat is that of all its equivalent wavevectors together. The modes nearest Γ also stand for the longer waves that the mesh misses, so their shares, and those of the lowest frequencies, depend on the mesh.", "Tunnelling between branches is in the conductivity, and is left out of the shares of the heat and of the medians.", "An element's sites are numbered in the order in which the structure lists them.", "Wavevectors q are in the reciprocal axes of the conventional cell.", "The remaining notes are on the crystal's structure and ground state.", "r²SCAN puts Cu's and Ag's filled d levels too high, so such a compound's gap is typically 0.6 to 1.1 eV too narrow, and can close."], "values": {"conductivity_W_per_m_K": 3.1, "conductivity_by_axis_W_per_m_K": {"a": 2.8, "b": 3.9, "c": 2.8}, "principal_conductivities_W_per_m_K": [2.3, 2.9, 3.9], "isotopically_pure_conductivity_W_per_m_K": 3.1, "conductivity_in_100_nm_grains_W_per_m_K": 1.9, "conductivity_by_axis_within_one_100_nm_grain_W_per_m_K": {"a": 1.6, "b": 2.6, "c": 1.8}, "frequency_below_which_heat_is_carried_in_100_nm_grains_cm-1": {"50%": 51, "90%": 204}, "percent_of_heat_by_the_lowest_three_branches_in_100_nm_grains": 77, "lattice_thermal_diffusivity_mm2_per_s": 1.6, "isochoric_heat_capacity_MJ_per_m3_K": 1.9, "heat_carriers": {"median_free_path_nm": 42, "median_speed_km_per_s": 2.3, "median_lifetime_ps": 17, "percent_of_heat_capacity_that_carries_half_the_heat": 0.58}, "frequency_below_which_heat_is_carried_cm-1": {"50%": 38, "90%": 114}, "percent_of_heat_by_frequency_cm-1": {"0 to 25": 28, "25 to 50": 37, "50 to 75": 19, "75 to 100": 4, "100 to 125": 2, "125 to 150": 1, "150 to 175": 1, "175 to 200": 1, "200 to 225": 2, "over 225": 4}, "percent_of_heat_by_branch": {"1": 36, "2": 25, "3": 24, "4": 1, "5": 1, "6": 0, "7 to 24": 12}, "modes_that_carry_the_most_heat": [{"branch": 1, "at": "q = (0, 1/15, 0)", "equivalent_wavevectors": 2, "frequency_cm-1": 12, "speed_km_per_s": 2.2, "lifetime_ps": 340, "percent_of_heat": 4.0}, {"branch": 3, "at": "q = (1/5, 0, 0)", "equivalent_wavevectors": 2, "frequency_cm-1": 24, "speed_km_per_s": 4.5, "lifetime_ps": 67, "percent_of_heat": 2.9}, {"branch": 1, "at": "q = (1/5, 0, 0)", "equivalent_wavevectors": 2, "frequency_cm-1": 12, "speed_km_per_s": 2.2, "lifetime_ps": 250, "percent_of_heat": 2.7}, {"branch": 1, "at": "q = (0, 0, 1/9)", "equivalent_wavevectors": 2, "frequency_cm-1": 15, "speed_km_per_s": 2.4, "lifetime_ps": 190, "percent_of_heat": 2.6}, {"branch": 3, "at": "q = (1/5, 0, −1/9)", "equivalent_wavevectors": 2, "frequency_cm-1": 25, "speed_km_per_s": 4.1, "lifetime_ps": 52, "percent_of_heat": 2.1}, {"branch": 3, "at": "q = (1/5, 1/15, 0)", "equivalent_wavevectors": 4, "frequency_cm-1": 34, "speed_km_per_s": 4.3, "lifetime_ps": 27, "percent_of_heat": 2.0}, {"branch": 3, "at": "q = (0, 1/15, 1/9)", "equivalent_wavevectors": 4, "frequency_cm-1": 36, "speed_km_per_s": 4.1, "lifetime_ps": 29, "percent_of_heat": 2.0}, {"branch": 3, "at": "q = (0, 1/15, 0)", "equivalent_wavevectors": 2, "frequency_cm-1": 28, "speed_km_per_s": 4.7, "lifetime_ps": 34, "percent_of_heat": 1.9}], "heat_capacity_weighted_anharmonic_linewidth_percent_of_frequency": 3.2, "cubic_forces_at_classical_thermal_displacements_percent_of_harmonic": 22, "four_phonon_percent_of_heat_carrying_phonons_scattering": 10, "tunnelling_percent_of_conductivity": 6}, "structure": {"cell": {"a": 14.279, "b": 3.897, "c": 6.72, "beta": 117.37}, "sites": [["Cu", "4i", 0.061, 0, 0.3972], ["Sc", "4i", 0.2572, 0, 0.2658], ["Se", "4i", 0.1302, 0, 0.8047], ["Se", "4i", 0.3734, 0, 0.7131]], "relaxed_in": "r²SCAN", "starting_structure": "a calculated one from the Materials Project"}, "ground_state": {"method": "r²SCAN", "program": "dft", "energy_above_hull_meV_per_atom": 0, "magnetic_order": "none"}, "notes_on_the_results": {"notes": ["The direction of the lowest principal value lies 31° from the normal to a and b.", "The conductivity would be 10% higher without four-phonon scattering, and 1% lower in the relaxation-time approximation.", "Our own correction for the longest sound waves, which phono3py's mesh samples poorly, gives 14% of the conductivity.", "The grains' walls are taken to scatter every phonon. The conductivity in grains includes 0.18 W/(m K) of tunnelling, which was calculated again with the walls' scattering added to the modes' widths. The values by axis within one grain include tunnelling.", "Tunnelling isn't calculated again for the mean values without four-phonon scattering and with one isotope of each element, but is held at 0.18 W/(m K).", "By the fitted force constants, the lowest optical mode at Γ is 72 cm⁻¹, moving the atoms mostly along b, with 58% of its kinetic energy on Cu and 37% on Se (26% on Se2 and 11% on Se1); and the lowest mode of the waves that double the cell, at the zone-boundary point q = (1, 0, 0), is 38 cm⁻¹, moving the atoms mostly along b, with 54% of its kinetic energy on Se (29% on Se2 and 25% on Se1), 29% on Cu and 17% on Sc. Under 40 cm⁻¹ the fit can be off by tens of cm⁻¹, and can hide a weak instability. A mode can be low because its atoms are heavy, so these shares needn't show which atom is held most loosely.", "A separate calculation of its harmonic spectrum, by frozen waves, found no imaginary mode at its own wavevectors."]}, "run_times": {"this_property": ["Drawing of randomly displaced supercells: 2 s on 4 vCPUs (AMD EPYC).", "r²SCAN single point, 100 runs: from 12 s to 27 s (both of those: 40 atoms, 10 k-points) on 16 vCPUs, summing to 25 min.", "r²SCAN single point, 82 runs: from 22 s (24 atoms, 12 k-points) to 47 s (40 atoms, 2×2×2 k-mesh) on 4 vCPUs (AMD EPYC), summing to 45 min.", "r²SCAN DFPT permittivity and Born charges with their ground state (8 atoms, 135 k-points, further k-points of its own for the field's response): 54 s on 16 vCPUs (AMD EPYC).", "phono3py and FourPhonon, phonon Boltzmann transport with three-phonon scattering and randomly sampled four-phonon processes, after a fit of force constants to given forces (8 atoms, 1,350 three-phonon q-points): 6.0 min on 16 vCPUs (Intel Xeon).", "Together these used 11 vCPU-hours."]}}